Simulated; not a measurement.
{"material": "SrZr₀.₂₅Ti₀.₇₅O₃/CaTiO₃ on NdGaO₃(001)", "family": "junctions of perovskite oxides", "design": {"substrate": "NdGaO3", "face": "001", "first": "SrZr0.25Ti0.75O3", "second": "CaTiO3"}, "junction": "SrZr₀.₂₅Ti₀.₇₅O₃/CaTiO₃ on NdGaO₃(001)", "structure": "perovskite", "substrate": "NdGaO₃", "face": "(001)", "method": {"program": "dft", "version": "0.2.0 for most permittivities and relaxations of superlattices", "settings": "PAW at 520 eV. Each layer is relaxed in r²SCAN as a strained bulk crystal. Its band edges are those of a dielectric-dependent hybrid, which is PBE0 with its share of exact exchange set once to the inverse of the layer's electronic permittivity in r²SCAN. r²SCAN adds the shifts from a finer k-mesh and from spin–orbit coupling. The potentials at the atoms of an r²SCAN superlattice line up the two layers, whose middles are held while the interfaces relax, and the barriers are the mean of its two interfaces'."}, "check_against_measurements": {"summary": "The barrier for holes was compared with five measured junctions (Schafranek et al., 2011; Treske et al., 2015; Baniecki et al., 2017; Kim et al., 2019; Hoffmann et al., 2026), which are too few for a verdict. Two of the five are photoemission values that their authors think 0.3 and 0.4 eV too small, and two more junctions were left out since laboratories disagree. Its mean error was 0.58 eV in a value, more than the measured values' mean size of 0.34 eV, and 0.43 eV in a change between two junctions, which beats predicting no change (0.73 eV) only through one of the five. Two barriers calculated as 1.1 eV were measured as 0.16 and 0.30 eV, and one calculated as −0.54 eV as 0.15 eV. HSE06, which hadn't been chosen beforehand, did better on the same five, with 0.37 eV in a value and 0.16 eV in a change. The barrier for electrons did worse than predicting no change, with a mean error of 1.2 eV on six junctions, whose values were derived from valence offsets and gaps, or from tunnelling fits that their authors call underestimates (Kim et al., 2017 and 2019; Cho et al., 2021). Alloys and the gaps are unchecked.", "properties": {"barrier for holes": {"bar": "missed, with too few cases, an error in a change of 0.43 eV, against a bar of 0.35 and 0.73 for predicting no change, and an error in a value of 0.58 eV, against a bar of 0.17", "least_change_taken_as_resolved": "0.75 eV"}}, "failed": {"barrier for electrons": "an error in a change of 0.83 eV, against a bar of 0.13 and 0.27 for predicting no change"}}, "warnings": "An alloy is one small ordered cell, the interfaces are undoped, and the atoms don't vibrate. Whether a layer could be grown, or would relax its strain, separate or take another structure, is untested. Each bulk layer keeps a centre of inversion, so a ferroelectric is calculated unpolarised. The superlattice's free planes can polarise. In five junctions with a titanate, barring their moves in the plane changed the r²SCAN line-up by up to 0.05 eV. Relaxed in the DFT code's r²SCAN, eleven alloys' lattice constants lay from 0.1% below to 0.8% above the interpolated ones, so an alloy's strains can be out by that much. Two B cations in equal amounts are in rock-salt order, whose gap may be far from a random alloy's. The layers share an AO plane at one interface and a BO₂ plane at the other, and the barriers are the mean of the two. Those planes leave no charge even where the cations' valences differ, so any electron gas is left out.", "definitions": "The barrier for electrons is the second layer's conduction edge less the first's, and that for holes is the first's valence edge less the second's. Of the four methods, the last is the result, and the only one that the check against measurements speaks of. The substrate only sets the lattice in the plane. Strain is positive under tension, against a lattice that in an alloy is interpolated linearly between calculated ones.", "barriers_from_the_first_layer_into_the_second_eV": {"r²SCAN": {"electrons": 0.202, "holes": 0.025}, "HSE06": {"electrons": 0.24, "holes": -0.03}, "dielectric-dependent hybrid": {"electrons": 0.186, "holes": -0.116}, "that hybrid with spin–orbit coupling": {"electrons": 0.186, "holes": -0.13}}, "calculated_alignment": "staggered (type II)", "layers": [{"material": "SrZr₀.₂₅Ti₀.₇₅O₃", "is_an_ordered_model_of_an_alloy": true, "strains_along_the_cell_vectors_in_the_plane_percent": [-2.25, -2.25], "principal_strains_in_the_plane_percent": [-2.25, -2.25], "strain_along_the_growth_percent": 2.19, "mean_bonds_A": {"Zr–O": 2.062, "Ti–O": 1.955}, "mean_B_O_B_angles_degrees": {"in the plane": 162.5, "across the plane": 180.0}, "electronic_permittivity_r2scan": 5.22, "share_of_exact_exchange": 0.191, "orbitals_of_the_edges_r2scan": {"valence": {"O 2p": 0.994}, "conduction": {"Ti 3d": 0.999}}, "gap_eV": {"r²SCAN": 2.522, "HSE06": 3.629, "dielectric-dependent hybrid": 3.826, "that hybrid with spin–orbit coupling": 3.825}, "structure_before_relaxing_A": {"symbols": ["O", "O", "O", "O", "O", "O", "O", "O", "O", "O", "O", "O", "Zr", "Ti", "Ti", "Ti", "Sr", "Sr", "Sr", "Sr"], "cell": [[5.47, 0.0, 0.0], [0.0, 5.47, 0.0], [0.0, 0.0, 8.02288]], "positions": [[1.23075, 1.50425, -0.20057], [3.96575, 1.23075, 0.20057], [1.50425, 4.23925, -0.20057], [4.23925, 3.96575, 0.20057], [0.273502, 0.0, 2.00572], [2.461498, 2.735, 2.00572], [1.23075, 1.50425, 4.21201], [3.96575, 1.23075, 3.810869], [1.50425, 4.23925, 4.21201], [4.23925, 3.96575, 3.810869], [-0.273502, 0.0, 6.01716], [3.008502, 2.735, 6.01716], [0.0, 0.0, 0.0], [2.735, 2.735, 0.0], [0.0, 0.0, 4.01144], [2.735, 2.735, 4.01144], [2.735, 0.0, 2.00572], [0.0, 2.735, 2.00572], [2.735, 0.0, 6.01716], [0.0, 2.735, 6.01716]]}, "structure_after_relaxing_A": {"symbols": ["O", "O", "O", "O", "O", "O", "O", "O", "O", "O", "O", "O", "Zr", "Ti", "Ti", "Ti", "Sr", "Sr", "Sr", "Sr"], "cell": [[5.47, 0.0, 0.0], [0.0, 5.47, 0.0], [4.7e-05, 0.000134, 8.087689]], "positions": [[1.104069, 1.726391, 8.087703], [3.743734, 1.104016, -0.000159], [1.726313, 4.366117, 8.087849], [4.365978, 3.743742, -1.4e-05], [-8.8e-05, 0.000154, 2.08885], [2.735181, 2.734885, 2.045715], [1.480138, 1.255403, 4.043825], [4.214683, 1.480182, 4.044028], [1.255364, 3.989952, 4.043662], [3.98991, 4.214731, 4.043865], [5.470136, -2.1e-05, 5.998839], [2.734866, 2.735248, 6.041974], [-0.0, 0.0, 0.0], [2.735, 2.735, 0.0], [2.4e-05, 6.7e-05, 4.043845], [2.735024, 2.735067, 4.043845], [2.735063, -3.2e-05, 2.098463], [3.3e-05, 2.734953, 2.098446], [2.734984, 0.000166, 5.989226], [1.4e-05, 2.735181, 5.989243]]}}, {"material": "CaTiO₃", "is_an_ordered_model_of_an_alloy": false, "strains_along_the_cell_vectors_in_the_plane_percent": [1.28, 1.28], "principal_strains_in_the_plane_percent": [1.28, 1.28], "strain_along_the_growth_percent": -0.92, "mean_bonds_A": {"Ti–O": 1.966}, "mean_B_O_B_angles_degrees": {"in the plane": 155.7, "across the plane": 153.8}, "electronic_permittivity_r2scan": 5.66, "share_of_exact_exchange": 0.177, "orbitals_of_the_edges_r2scan": {"valence": {"O 2p": 0.994}, "conduction": {"O 2p": 0.024, "Ti 3d": 0.975}}, "gap_eV": {"r²SCAN": 2.75, "HSE06": 3.839, "dielectric-dependent hybrid": 3.896, "that hybrid with spin–orbit coupling": 3.881}, "structure_before_relaxing_A": {"symbols": ["O", "O", "O", "O", "O", "O", "O", "O", "O", "O", "O", "O", "Ti", "Ti", "Ti", "Ti", "Ca", "Ca", "Ca", "Ca"], "cell": [[5.47, 0.0, 0.0], [0.0, 5.47, 0.0], [0.0, 0.0, 7.580045]], "positions": [[1.23075, 1.50425, -0.189505], [3.96575, 1.23075, 0.189505], [1.50425, 4.23925, -0.189505], [4.23925, 3.96575, 0.189505], [0.273494, 0.0, 1.895011], [2.461506, 2.735, 1.895011], [1.23075, 1.50425, 3.979528], [3.96575, 1.23075, 3.600517], [1.50425, 4.23925, 3.979528], [4.23925, 3.96575, 3.600517], [-0.273494, 0.0, 5.685033], [3.008494, 2.735, 5.685033], [0.0, 0.0, 0.0], [2.735, 2.735, 0.0], [0.0, 0.0, 3.790022], [2.735, 2.735, 3.790022], [2.735, 0.0, 1.895011], [0.0, 2.735, 1.895011], [2.735, 0.0, 5.685033], [0.0, 2.735, 5.685033]]}, "structure_after_relaxing_A": {"symbols": ["O", "O", "O", "O", "O", "O", "O", "O", "O", "O", "O", "O", "Ti", "Ti", "Ti", "Ti", "Ca", "Ca", "Ca", "Ca"], "cell": [[5.47, 0.0, 0.0], [0.0, 5.47, 0.0], [0.0, 0.0, 7.568066]], "positions": [[1.170841, 1.5655, 7.259187], [3.905841, 1.1695, 0.308879], [1.564159, 4.3005, 7.259187], [4.299159, 3.9045, 0.308879], [0.428882, 0.101707, 1.892016], [2.306118, 2.836707, 1.892016], [1.170841, 1.5655, 4.092912], [3.905841, 1.1695, 3.475154], [1.564159, 4.3005, 4.092912], [4.299159, 3.9045, 3.475154], [5.041118, -0.101707, 5.676049], [3.163882, 2.633293, 5.676049], [-0.0, -0.0, -0.0], [2.735, 2.735, -0.0], [0.0, -0.0, 3.784033], [2.735, 2.735, 3.784033], [2.775145, -0.208859, 1.892016], [-0.040145, 2.526141, 1.892016], [2.694855, 0.208859, 5.676049], [0.040145, 2.943859, 5.676049]]}}], "superlattice": {"thicknesses_A": {"CaTiO₃": 20.8, "SrZr₀.₂₅Ti₀.₇₅O₃": 26.3}, "atoms_held": [1, 3, 6, 8, 11, 14, 17, 20, 23, 26, 29, 31, 34, 36, 39, 42, 45, 48, 51, 53, 56, 59, 63, 66, 70, 73, 76, 79, 82, 85, 89, 92, 95, 98, 102, 105, 108, 111, 115, 118], "structure_before_relaxing_A": {"symbols": ["O", "O", "O", "O", "O", "O", "O", "O", "O", "O", "O", "O", "O", "O", "O", "O", "O", "O", "O", "O", "O", "O", "O", "O", "O", "O", "O", "O", "O", "O", "O", "O", "O", "Ti", "Ti", "Ti", "Ti", "Ti", "Ti", "Ti", "Ti", "Ti", "Ti", "Ti", "Ca", "Ca", "Ca", "Ca", "Ca", "Ca", "Ca", "Ca", "Ca", "Ca", "Ca", "O", "O", "O", "O", "O", "O", "O", "O", "O", "O", "O", "O", "O", "O", "O", "O", "O", "O", "O", "O", "O", "O", "O", "O", "O", "O", "O", "O", "O", "O", "O", "O", "O", "O", "O", "O", "O", "O", "O", "Zr", "Zr", "Zr", "Ti", "Ti", "Ti", "Ti", "Ti", "Ti", "Ti", "Ti", "Ti", "Ti", "Sr", "Sr", "Sr", "Sr", "Sr", "Sr", "Sr", "Sr", "Sr", "Sr", "Sr", "Sr", "Sr"], "cell": [[5.47, 0.0, 0.0], [0.0, 5.47, 0.0], [0.000153, 0.000436, 47.097171]], "positions": [[1.170994, 1.565935, 46.788292], [1.170841, 1.5655, 7.259187], [1.170841, 1.5655, 14.827253], [3.905841, 1.1695, 7.876945], [3.905841, 1.1695, 15.445011], [1.564312, 4.300936, 46.788292], [1.564159, 4.3005, 7.259187], [1.564159, 4.3005, 14.827253], [4.299159, 3.9045, 7.876945], [4.299159, 3.9045, 15.445011], [0.428882, 0.101707, 1.892016], [0.428882, 0.101707, 9.460082], [0.428882, 0.101707, 17.028148], [2.306118, 2.836707, 1.892016], [2.306118, 2.836707, 9.460082], [2.306118, 2.836707, 17.028148], [1.170841, 1.5655, 4.092912], [1.170841, 1.5655, 11.660978], [1.170841, 1.5655, 19.229044], [3.905841, 1.1695, 3.475154], [3.905841, 1.1695, 11.04322], [3.905841, 1.1695, 18.611286], [1.564159, 4.3005, 4.092912], [1.564159, 4.3005, 11.660978], [1.564159, 4.3005, 19.229044], [4.299159, 3.9045, 3.475154], [4.299159, 3.9045, 11.04322], [4.299159, 3.9045, 18.611286], [5.041118, 5.368293, 5.676049], [5.041118, 5.368293, 13.244115], [3.163882, 2.633293, 5.676049], [3.163882, 2.633293, 13.244115], [3.163882, 2.633293, 20.812181], [0.0, 0.0, 0.0], [5.47, 5.47, 7.568066], [5.47, 5.47, 15.136132], [2.735, 2.735, 7.568066], [2.735, 2.735, 15.136132], [5.47, 5.47, 3.784033], [5.47, 5.47, 11.352099], [5.47, 5.47, 18.920165], [2.735, 2.735, 3.784033], [2.735, 2.735, 11.352099], [2.735, 2.735, 18.920165], [2.775145, 5.261141, 1.892016], [2.775145, 5.261141, 9.460082], [2.775145, 5.261141, 17.028148], [5.429855, 2.526141, 1.892016], [5.429855, 2.526141, 9.460082], [5.429855, 2.526141, 17.028148], [2.694855, 0.208859, 5.676049], [2.694855, 0.208859, 13.244115], [0.040145, 2.943859, 5.676049], [0.040145, 2.943859, 13.244115], [0.040145, 2.943859, 20.812181], [1.104034, 1.726291, 22.834118], [1.104081, 1.726425, 30.921807], [1.104128, 1.726559, 39.009496], [3.743746, 1.10405, 22.833945], [3.743793, 1.104184, 30.921634], [3.74384, 1.104318, 39.009323], [3.743887, 1.104452, 47.097012], [1.726278, 4.366017, 22.834264], [1.726325, 4.366151, 30.921953], [1.726372, 4.366285, 39.009642], [4.36599, 3.743776, 22.83409], [4.366037, 3.74391, 30.921779], [4.366084, 3.744044, 39.009468], [4.366131, 3.744178, 47.097157], [5.469924, 5.470188, 24.922954], [5.469971, 0.000322, 33.010643], [5.470018, 0.000456, 41.098332], [2.735193, 2.734919, 24.879819], [2.73524, 2.735053, 32.967508], [2.735287, 2.735187, 41.055197], [1.48015, 1.255437, 26.877929], [1.480197, 1.255571, 34.965618], [1.480244, 1.255705, 43.053307], [4.214695, 1.480216, 26.878132], [4.214742, 1.48035, 34.965821], [4.214789, 1.480484, 43.05351], [1.255376, 3.989986, 26.877766], [1.255423, 3.99012, 34.965455], [1.25547, 3.990254, 43.053144], [3.989922, 4.214765, 26.877969], [3.989969, 4.214899, 34.965658], [3.990016, 4.215033, 43.053347], [0.000101, 5.469879, 20.745254], [0.000148, 5.470013, 28.832943], [0.000195, 5.470147, 36.920632], [0.000242, 5.470281, 45.008321], [2.734878, 2.735282, 28.876078], [2.734925, 2.735416, 36.963767], [2.734972, 2.73555, 45.051456], [5.470012, 5.470034, 22.834104], [5.470059, 5.470168, 30.921793], [5.470106, 5.470302, 39.009482], [2.735012, 2.735034, 22.834104], [2.735059, 2.735168, 30.921793], [2.735106, 2.735302, 39.009482], [2.735, 2.735, -0.0], [5.470036, 5.470101, 26.877949], [5.470083, 5.470235, 34.965638], [5.47013, 5.470369, 43.053327], [2.735036, 2.735101, 26.877949], [2.735083, 2.735235, 34.965638], [2.73513, 2.735369, 43.053327], [2.735075, 5.470002, 24.932567], [2.735122, 5.470136, 33.020256], [2.735169, 5.47027, 41.107945], [5.470045, 2.734987, 24.93255], [5.470092, 2.735121, 33.020239], [0.000139, 2.735255, 41.107928], [2.734949, 5.470066, 20.735641], [2.734996, 5.4702, 28.82333], [2.735043, 5.470334, 36.911019], [2.73509, 0.000468, 44.998708], [5.470026, 2.735215, 28.823347], [5.470073, 2.735349, 36.911036], [5.47012, 2.735483, 44.998725]]}, "structure_after_relaxing_A": {"symbols": ["O", "O", "O", "O", "O", "O", "O", "O", "O", "O", "O", "O", "O", "O", "O", "O", "O", "O", "O", "O", "O", "O", "O", "O", "O", "O", "O", "O", "O", "O", "O", "O", "O", "Ti", "Ti", "Ti", "Ti", "Ti", "Ti", "Ti", "Ti", "Ti", "Ti", "Ti", "Ca", "Ca", "Ca", "Ca", "Ca", "Ca", "Ca", "Ca", "Ca", "Ca", "Ca", "O", "O", "O", "O", "O", "O", "O", "O", "O", "O", "O", "O", "O", "O", "O", "O", "O", "O", "O", "O", "O", "O", "O", "O", "O", "O", "O", "O", "O", "O", "O", "O", "O", "O", "O", "O", "O", "O", "O", "Zr", "Zr", "Zr", "Ti", "Ti", "Ti", "Ti", "Ti", "Ti", "Ti", "Ti", "Ti", "Ti", "Sr", "Sr", "Sr", "Sr", "Sr", "Sr", "Sr", "Sr", "Sr", "Sr", "Sr", "Sr", "Sr"], "cell": [[5.47, 0.0, 0.0], [0.0, 5.47, 0.0], [0.000153, 0.000436, 47.097171]], "positions": [[1.176334, 1.563549, 46.87615], [1.170841, 1.5655, 7.259187], [1.184628, 1.580521, 14.810903], [3.905841, 1.1695, 7.876945], [3.914154, 1.14813, 15.434276], [1.557076, 4.301733, 46.876531], [1.564159, 4.3005, 7.259187], [1.599027, 4.308815, 14.84066], [4.299159, 3.9045, 7.876945], [4.340279, 3.900357, 15.447793], [0.371276, 0.077727, 1.861793], [0.428882, 0.101707, 9.460082], [0.424481, 0.146749, 17.015206], [2.367595, 2.814955, 1.861389], [2.306118, 2.836707, 9.460082], [2.33961, 2.794674, 17.01683], [1.139757, 1.547802, 4.059352], [1.170841, 1.5655, 11.660978], [1.156781, 1.604474, 19.217066], [3.883618, 1.106909, 3.466265], [3.905841, 1.1695, 11.04322], [3.914899, 1.180527, 18.668198], [1.594617, 4.283891, 4.060621], [1.564159, 4.3005, 11.660978], [1.56193, 4.299316, 19.07935], [4.325255, 3.844253, 3.4666], [4.299159, 3.9045, 11.04322], [4.303167, 3.926497, 18.625189], [5.043856, 5.353077, 5.66563], [5.041118, 5.368293, 13.244115], [3.159089, 2.616908, 5.665655], [3.163882, 2.633293, 13.244115], [3.049997, 2.768822, 20.864916], [0.04202, -0.092851, -0.02362], [5.47, 5.47, 7.568066], [5.384199, 5.45234, 15.14266], [2.735, 2.735, 7.568066], [2.652164, 2.738283, 15.118664], [5.439578, 5.537371, 3.778422], [5.47, 5.47, 11.352099], [5.412982, 5.421756, 18.867223], [2.757239, 2.804153, 3.764426], [2.735, 2.735, 11.352099], [2.631765, 2.720504, 18.942517], [2.755342, 5.267124, 1.818346], [2.775145, 5.261141, 9.460082], [2.73076, 5.260341, 17.021129], [5.454703, 2.53531, 1.820863], [5.429855, 2.526141, 9.460082], [5.395972, 2.512847, 17.040051], [2.685409, 0.226761, 5.653687], [2.694855, 0.208859, 13.244115], [0.04503, 2.958509, 5.653715], [0.040145, 2.943859, 13.244115], [-0.064964, 2.883298, 20.823377], [1.116299, 1.735309, 22.587381], [1.104081, 1.726425, 30.921807], [1.100367, 1.73509, 38.99755], [3.742031, 1.11921, 23.004162], [3.743793, 1.104184, 30.921634], [3.746427, 1.113073, 39.03504], [3.916906, 1.196796, 47.254501], [1.706185, 4.359196, 22.836989], [1.726325, 4.366151, 30.921953], [1.732571, 4.372603, 38.998217], [4.373597, 3.759917, 22.995132], [4.366037, 3.74391, 30.921779], [4.360179, 3.74924, 39.036702], [4.292221, 3.934928, 47.254651], [5.580862, 5.534201, 24.945355], [5.469971, 0.000322, 33.010643], [5.532291, -0.00179, 41.119048], [2.623075, 2.717879, 24.90457], [2.73524, 2.735053, 32.967508], [2.674899, 2.734506, 41.078537], [1.47457, 1.271065, 26.959661], [1.480197, 1.255571, 34.965618], [1.456837, 1.279704, 43.150524], [4.200804, 1.466504, 26.864591], [4.214742, 1.48035, 34.965821], [4.198406, 1.466918, 43.009018], [1.275127, 4.009644, 26.925369], [1.255423, 3.99012, 34.965455], [1.27494, 4.012206, 43.150592], [4.020393, 4.193907, 26.833663], [3.989969, 4.214899, 34.965658], [4.001308, 4.202498, 43.009762], [-0.237461, 5.327111, 20.806265], [-0.03305, 5.467047, 28.840993], [0.000195, 5.470147, 36.920632], [-0.150252, 5.461361, 45.062305], [2.764933, 2.750564, 28.887482], [2.734925, 2.735416, 36.963767], [2.887364, 2.725328, 45.070634], [5.459441, 5.509306, 22.855096], [5.470059, 5.470168, 30.921793], [5.472838, 5.471497, 39.03421], [2.76093, 2.767363, 22.866845], [2.735059, 2.735168, 30.921793], [2.726064, 2.738012, 38.994494], [2.701369, 2.640162, -0.062436], [5.475742, 5.462009, 26.890214], [5.470083, 5.470235, 34.965638], [5.465656, 5.471554, 43.118708], [2.725166, 2.716414, 26.894389], [2.735083, 2.735235, 34.965638], [2.748143, 2.737024, 43.040535], [2.737936, 5.448068, 24.980833], [2.735122, 5.470136, 33.020256], [2.732678, 5.475795, 41.130762], [5.481073, 2.731334, 24.958967], [5.470092, 2.735121, 33.020239], [0.004437, 2.740701, 41.131414], [2.686904, 5.595184, 20.851498], [2.742532, 5.457072, 28.834831], [2.735043, 5.470334, 36.911019], [2.742555, -0.000404, 45.031107], [5.465378, 2.729153, 28.830903], [5.470073, 2.735349, 36.911036], [5.466638, 2.737017, 45.032113]]}}, "run_times": ["r²SCAN relaxation of a strained layer in the DFT code, 4 runs (20 atoms): 32 to 58 s each on 16 vCPUs (AMD EPYC, Intel Xeon).", "r²SCAN bands and permittivity of a strained layer in the DFT code, 2 runs (20 atoms): 53 to 245 s each on 16 vCPUs (AMD EPYC, Intel Xeon).", "r²SCAN, HSE06, dielectric-dependent hybrid and spin–orbit levels of a strained layer in the DFT code, 2 runs (20 atoms): 114 to 138 s each on 16 vCPUs (AMD EPYC, Intel Xeon).", "r²SCAN relaxation of the superlattice (120 atoms): 481 s on 16 vCPUs (Intel Xeon)."]}